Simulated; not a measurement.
{"formula": "EuCoF6", "space_group": "P-1", "property": "refractive index and optical absorption", "method": {"name": "r²SCAN+U by independent particles, moved to HSE06's gap, without excitons, local fields, phonons or spin–orbit coupling", "program": "dft", "known_error": "We have no test on magnets, and in our tests on 54 other crystals with direct gaps over 1.2 eV, it missed the refractive index measured below the gap by 3% on average."}, "notes": ["Those differ slightly, which adds to the error of any difference between the runs, and can by itself fail a check.", "Spin–orbit coupling, which is left out, splits a partly filled f shell, and may change the gap and this spectrum markedly.", "The onsets share the error of HSE06's gap. In our tests on 44 magnetic insulators of 3d metals, HSE06 missed the measured gap, mostly an edge of absorption, by 0.7 eV on average, and was usually too wide.", "The remaining notes are on the crystal's structure and ground state.", "r²SCAN puts Eu's filled 4f levels too high, which narrows the gap of a compound of divalent Eu or closes it, and its volume can be 5% too small. It also binds trivalent Eu too weakly, by about 0.6 eV for each Eu atom beyond its usual error, in our test against measurement.", "Beside the open 4f shell of trivalent Ce, Eu or Yb, the gap in r²SCAN+U usually opens at the 4f levels, and was 4 to 8 times too narrow in our tests on five oxides.", "r²SCAN+U can choose the wrong magnetic order, or give one to a crystal that really has none.", "With a U, an order of the d orbitals can distort a crystal far more than it really does."], "caution": "Some of these results are doubtful; see the notes after them.", "values": {"refractive_index_at_long_wavelengths": 1.51, "electronic_permittivity": 2.29, "refractive_index_at_589_nm": 1.53, "refractive_index_at_589_nm_by_polarisation": {"at 4° from b": 1.51, "at 38° from c": 1.53, "at 52° from a": 1.55}, "birefringence_at_long_wavelengths": 0.034, "birefringence_at_589_nm": 0.037, "abbe_number": 45, "onset_of_direct_absorption_at_1_per_μm_eV": 4.27, "onset_above_band_gap_eV": 0.08, "onset_of_direct_absorption_at_10_per_μm_eV": 5.11, "direct_absorption_at_589_nm_per_μm": 0, "efficiency_of_an_ideal_solar_cell_0.5_μm_thick_by_direct_absorption_percent": 0.0}, "structure": {"cell": {"a": 5.251, "b": 5.308, "c": 5.697, "alpha": 63.98, "beta": 63.13, "gamma": 61.27}, "sites": [["Eu", "1a", 0, 0, 0], ["Co", "1h", 0.5, 0.5, 0.5], ["F", "2i", 0.1492, 0.4009, 0.7288], ["F", "2i", 0.2787, 0.8516, 0.2696], ["F", "2i", 0.4037, 0.7295, 0.7345]], "relaxed_in": "r²SCAN+U (U = 2.3 eV on Co)", "starting_structure": "a calculated one from the Alexandria database"}, "ground_state": {"method": "r²SCAN+U", "program": "dft", "energy_above_hull_meV_per_atom": 67, "magnetic_order": "antiferromagnetic", "kind_of_order_is_decided_in_this_method": null}, "notes_on_the_results": {"notes": ["Every transition is moved up by 3.35 eV, which makes the least direct gap 4.27 eV, as in HSE06. The band gap in HSE06 is 4.19 eV, and without phonons nothing is absorbed between the two.", "The transition across r²SCAN+U's least direct gap is forbidden or nearly so: its Kane energy 2|p|²/m is under 0.01 eV. No transition at that point up to 3.0 eV higher has a mean Kane energy of 1 eV.", "Some polarisation reaches 1 per μm at 4.27 eV, and each has done so by 4.94 eV. But they don't all reach it at once until 5.09 eV.", "Up to 11 eV, the mean ε₂, smoothed by 0.1 eV, has 5 peaks, of which the lowest in energy and the most prominent are 0.11 at 4.3 eV, 0.87 at 5.4 eV, 1.7 at 7.3 eV and 1.7 at 9.8 eV.", "The mean indices, the absorption, its onsets and the efficiency are from n and k averaged over the three principal polarisations, whose permittivities are the eigenvalues of the complex tensor. The electronic permittivity is the mean of those eigenvalues in the static limit, and so needn't be the mean index squared.", "The shift exceeds the gap that it corrects, so the strength of the absorption near the edge is uncertain. Where that absorption is strong, the index is uncertain too, even at long wavelengths. In a magnet one shift for all transitions is crude, and those within an ion's own shell, which colour many such crystals, are missing. r²SCAN+U misplaces the f levels of Eu, so the transitions from or to them are unreliable.", "The remaining notes are on the crystal's structure and ground state.", "The crystal's relaxation began in space group R-3 with 8 atoms in the primitive cell, and didn't keep that symmetry.", "Its Eu has a moment of about 6 μB, which marks it as trivalent, or nearly so. The real trivalent ion has no moment in its ground state, since its orbital moment, which is left out here, cancels its spin. r²SCAN+U also puts its one empty majority-spin 4f level at or just above the Fermi level, which closes any real gap or makes it far too narrow."]}, "run_times": {"this_property": ["HSE06 single point with band energies (16 atoms, 36 k-points, bands at 6 k-points, spin-polarised): 2.8 min on 16 vCPUs (Intel Xeon).", "PBEsol+U single point (16 atoms, 12 k-points, spin-polarised): 9 s on 4 vCPUs (Intel Xeon).", "PBEsol+U single point (16 atoms, 12 k-points, spin-polarised): 11 s on 16 vCPUs (Intel Xeon).", "PBEsol+U search for the lowest filling of the orbitals (16 atoms, 12 k-points, spin-polarised, light settings): 4.2 min on 4 vCPUs (Intel Xeon).", "HSE06 single point with band energies (16 atoms, 36 k-points, bands at 6 k-points, spin-polarised): 33 min on 16 vCPUs (Intel Xeon).", "r²SCAN+U single point with independent-particle optics, with its SCF unconverged, 2 runs (16 atoms, 168 k-points, spin-polarised): 5.2 min (1 k-point for the optics, 56 empty bands) and 6.5 min (85 empty bands) on 16 vCPUs (Intel Xeon).", "r²SCAN+U single point with independent-particle optics, 2 runs (16 atoms, 168 k-points, spin-polarised): 16 min (1 k-point for the optics, 56 empty bands) and 23 min (85 empty bands, k·p interpolation between the k-points) on 16 vCPUs (Intel Xeon).", "Together these used 23 vCPU-hours."]}}